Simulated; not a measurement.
{"formula": "Ag2MgSnSe4", "space_group": "I-4", "property": "Mössbauer parameters", "of": {"nucleus": "119Sn"}, "method": {"name": "r²SCAN+rVV10", "program": "dft", "known_error": "In our tests its isomer shifts missed 27 measured ones by 0.12 mm/s on average, and its splittings were typically a quarter off, and too large for tin(II)."}, "notes": ["The parameters are for atoms at rest. The splitting has the sign of eQVzz, for the excited nucleus's tabulated quadrupole moment Q of −132 mb (Stone, IAEA, INDC(NDS)-0833, 2021).", "The isomer shift is against CaSnO₃ or SnO₂, from the density at the nucleus by a straight line that is fitted to measured shifts. How well it ranks similar crystals hasn't been tested.", "Spin–orbit coupling is left out, which can move the gradients at and beside Sn. In our tests it moved some heavy elements' by next to nothing, and Bi's in Bi₂Se₃ by over half.", "The remaining notes are on the crystal's structure and ground state.", "r²SCAN+rVV10 puts Cu's and Ag's filled d levels too high, so such a compound's gap is typically 0.6 to 1.1 eV too narrow, and can close."], "values": {"sites": {"Sn": {"isomer_shift_mm_per_s": 1.65, "quadrupole_splitting_mm_per_s": 0.04, "Vzz_1e21_V_per_m2": -0.46, "asymmetry": 0, "Vzz_axis": "along c"}}}, "structure": {"cell": {"a": 6.074, "c": 11.695}, "sites": [["Ag", "2a", 0, 0, 0], ["Ag", "2c", 0, 0.5, 0.25], ["Mg", "2b", 0, 0, 0.5], ["Sn", "2d", 0, 0.5, 0.75], ["Se", "8g", 0.2378, 0.2527, 0.6245]], "relaxed_in": "r²SCAN+rVV10", "starting_structure": "a calculated one from the Alexandria database"}, "ground_state": {"method": "r²SCAN+rVV10", "program": "dft", "energy_above_hull_meV_per_atom": 19, "magnetic_order": "none"}, "notes_on_the_results": {"notes": ["By Löwdin's projections, Sn's valence shell holds 1.27 s and 2.02 p electrons, of which the p orbital along the axis of Vzz holds 0.68 electrons, and the two across it 0.67 each on average. These counts move charge from anions to cations, so they compare only between sites with like neighbours, and to about 0.03 electron. So small an imbalance says little about the gradient. In a few test crystals an s electron was worth about +3.6 mm/s of shift, and a p electron −0.4."]}, "run_times": {"this_property": ["r²SCAN+rVV10 single point with electric field gradients (8 atoms, 200 k-points): 32 s on 4 vCPUs (Intel Xeon).", "r²SCAN+rVV10 single point (8 atoms, 200 k-points): 30 s on 4 vCPUs (AMD EPYC).", "Together these used 4.1 vCPU-minutes."]}}